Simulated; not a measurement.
{"formula": "Na2CoGa2O6", "space_group": "C2/m", "property": "Bader charges", "method": {"name": "r²SCAN+U (U = 2.3 eV on Co), with Bader's analysis of the density", "program": "our DFT code", "known_error": "In our tests on over 100 crystals, our DFT code's and VASP's mean charges of an element differed by 0.01 e in the median, and by about 0.3 e at most, in perchlorates, where our DFT code's match a calculation with all the electrons."}, "notes": ["A Bader charge is not an oxidation state: in a salt it's usually smaller, and in an alloy it also counts how the atoms share the space.", "Our own script averages the atoms' charges, and gives any maximum of the density on a bond between two like atoms of a non-metal or metalloid to those atoms.", "The remaining notes are on the crystal's structure and ground state.", "In our tests on oxides, the gap in r²SCAN with a U missed measured ones by 0.5 eV on average, and was about as often too wide as too narrow.", "r²SCAN+U can choose the wrong magnetic order, or give one to a crystal that really has none."], "structure": {"cell": {"a": 5.058, "b": 8.682, "c": 5.663, "beta": 107.09}, "sites": [["Na", "4g", 0, 0.1666, 0], ["Co", "2c", 0, 0, 0.5], ["Ga", "4h", 0, 0.3348, 0.5], ["O", "4i", 0.2555, 0, 0.3147], ["O", "8j", 0.2195, 0.1616, 0.6871]], "relaxed_in": "r²SCAN+U (U = 2.3 eV on Co)", "starting_structure": "a calculated one from the Alexandria database"}, "values": {"mean_charges_e": {"Na": 0.88, "Co": 1.67, "Ga": 1.96, "O": -1.22}, "mean_basin_volumes_Å3": {"Na": 8.1, "Co": 6.8, "Ga": 7.1, "O": 13.6}}, "ground_state": {"method": "r²SCAN+U", "program": "our DFT code", "energy_above_hull_meV_per_atom": 31, "magnetic_order": "antiferromagnetic"}, "run_times": {"this_property": ["Our DFT code, r²SCAN+U single point with Bader charges (22 atoms, 180 k-points, spin-polarised): 43 s on 16 vCPUs (Intel Xeon)."]}}